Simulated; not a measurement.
{"formula": "NaTaS3", "space_group": "C2/c", "property": "band gap", "method": {"name": "HSE06, without phonons or spin–orbit coupling, but for the values that name the coupling", "program": "dft", "known_error": "In our tests on 150 semiconductors to which it gave 1 to 4 eV, HSE06 missed the measured gap by 0.3 eV on average, and was up to about 1 eV too narrow in ionic ones."}, "notes": ["HSE06's band edges were sought on its k-mesh, at points where the ground state's bands lie at or near their edges, and where its own levels pointed to a narrower gap. So a place that symmetry doesn't fix is usually taken from those bands, and is only rough.", "The change that spin–orbit coupling makes to the gap is from HSE06 made self-consistent with it.", "In our tests on 16 gaps under 4 eV, HSE06 with the coupling was 0.2 eV narrower than measured on average, and it can be 1 eV narrower in an ionic crystal.", "Coordinates of k are in the reciprocal axes of the conventional cell."], "caution": "The crystal's structure or ground state is in some doubt; see the notes after the results.", "values": {"band_gap_eV": 2.24, "gap_type": "indirect, but nearly direct", "valence_top_at": "zone-boundary point k = (0.5, 0.5, −0.5)", "conduction_bottom_at": "near k = (0.18, 0.36, −0.48)", "least_direct_gap_eV": 2.25, "least_direct_gap_at": "zone-boundary point k = (0.5, 0.5, −0.5)", "band_gap_with_spin_orbit_eV": 2.19, "gap_type_with_spin_orbit": "indirect", "least_direct_gap_with_spin_orbit_eV": 2.24}, "structure": {"cell": {"a": 13.45, "b": 10.802, "c": 6.343, "beta": 99}, "sites": [["Na", "4e", 0, 0.1126, 0.25], ["Na", "4e", 0, 0.7255, 0.25], ["Ta", "8f", 0.2446, 0.0787, 0.0294], ["S", "8f", 0.1372, 0.0712, 0.6468], ["S", "8f", 0.1476, 0.2552, 0.1041], ["S", "8f", 0.1481, 0.4351, 0.6442]], "relaxed_in": "r²SCAN", "starting_structure": "a calculated one from the Alexandria database"}, "ground_state": {"method": "r²SCAN", "program": "dft", "energy_above_hull_meV_per_atom": 21, "band_gap_eV": 1.71, "band_gap_with_spin_orbit_eV": 1.67, "magnetic_order": "none"}, "notes_on_the_results": {"notes": ["At their nearest, the two edges' k-points lie 0.17 Å⁻¹ apart.", "The remaining notes are on the crystal's structure and ground state.", "The crystal lies 21 meV per atom above another structure of this formula, one from our own calculations in space group R-3."]}, "run_times": {"this_property": ["HSE06 single point with band energies, 2 runs (20 atoms): 16 s (8 k-points, bands at 2 k-points) and 33 s (30 k-points, bands at 9 k-points) on 16 vCPUs.", "HSE06+SOC single point with band energies (20 atoms, 8 k-points, bands at 2 k-points): 46 s on 32 vCPUs (AMD EPYC).", "Together these used 38 vCPU-minutes."]}}